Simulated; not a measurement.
{"material": "amorphous SiO₂/largely crystalline HfO₂ with an oxide layer of 50% Ga and 50% Sc", "family": "dipole layers between amorphous silica and largely crystalline hafnia", "design": {"dopant": "Ga", "codopant": "Sc", "share": 50}, "added_cations_1e14_per_cm2": {"Ga": 3.63, "Sc": 3.63}, "method": "Learned potentials made this structure. NEP89 quenched the two films, and PET-MAD relaxed them, and then, with every mass set to 25 u, melted the middle of the stack at 5000 K, held it at 3200 K for 4.5 ps, cooled it to 1400 K in 9 ps and then to 100 K, and relaxed it. r²SCAN at 500 eV (PAW, Γ point, dipole correction) then relaxed it for up to 12 steps, towards 0.12 eV/Å. Atoms tagged 0 stayed where the potentials put them, and those tagged 2 moved as one body. The undoped stacks' and crystalline oxides' values were calculated beforehand in the DFT code, with the same PAW files. A threshold shift is the vacuum step of a blank, which is the same stack with a layer of HfO₂, less this stack's.", "check_against_measurements": "This method missed its check: for six elements, differences between mean shifts were 0.32 V off, where 0.25 was allowed and predicting no change gives 0.44. That supports a large change's direction, and not its size. The other quantities are unchecked. No measured shift was compared for Ga. Measured with Sc alone, in other stacks: −0.05 V for a whole film of its oxide, with fixed charge taken out (Adachi et al., ECS Transactions 11(4), 157, 2007).", "limits": "There is no silicon channel, gate metal or fixed charge, and the layer was put at the interface by hand. The potentials have no explicit long-range electrostatics. PET-MAD's energies favour large dipoles more than r²SCAN's do, so it probably exaggerates differences between layers. The slab's free faces can set its gap. The melt's height is fixed by an assumed volume for each oxide, which the added thickness mostly repeats.", "note": "This is one small glass. Its step scatters from glass to glass by 0.6 to 1.2 V, depending on the layer, so only the mean of many is a prediction. A state's shares are as the DFT code divides it among the atoms, and another division would give other shares.", "zero_of_the_shifts": "The blank only adds HfO₂ to HfO₂, which should shift nothing, yet its vacuum step lies 0.26 ± 0.05 V from that of the stack with no layer, for an unknown cause. So the zero of these shifts is unsure by about that much, and those from the blank were mostly more negative than the measured ones. This layer's mean shift is negative from the blank and positive from the stack with no layer, so the calculation doesn't show which way it moves a threshold.", "threshold_shift_of_all_cells_V": {"mean": -0.052, "standard_error": 0.061, "cells": 126, "mean_from_the_stack_with_no_layer": 0.207}, "r2SCAN": {"vacuum_step_hafnia_less_silica_eV": -2.103, "slab_gap_eV": 3.731, "highest_filled_state_shares": {"O": 0.94, "Si": 0.04, "Hf": 0.01, "Ga": 0.0, "Sc": 0.01}, "lowest_empty_state_shares": {"O": 0.39, "Si": 0.0, "Hf": 0.58, "Ga": 0.01, "Sc": 0.01}, "threshold_shift_V": 0.559, "largest_force_left_eV_per_angstrom": 0.113, "dopants": {"Ga": {"effective_coordination_number": 4.21, "oxygen_bond_angstrom": 1.88, "share_of_its_oxygens_on_Si": 0.31, "share_of_its_oxygens_on_Hf": 0.81}, "Sc": {"effective_coordination_number": 4.71, "oxygen_bond_angstrom": 2.062, "share_of_its_oxygens_on_Si": 0.45, "share_of_its_oxygens_on_Hf": 0.7}}, "Si_O_Si_bridges": 41, "oxygens_on_one_Si": 15, "O_O_bonds": 0}, "structure_from_the_learned_potentials": {"cell_angstrom": [10.5, 10.5, 29.0], "elements": "O Si Si Si O O O Si O O O O O O O Si O O Si Si O O Si O O Si O O Si O Si O Si O Si O O O Si O O O O O Si Si O O O Si O O O O Si O O Si O O O O O Si O Si O Si Si Si O O O O O Hf O Hf O O Hf Hf Hf Hf Hf O O O Hf O O O O Hf O Hf O O O O O O O O O O O O O Hf O Hf Hf O Hf Hf O O O O Hf Hf O O O Hf O O Hf O Hf Hf Hf O O O Hf O O O O Hf O O O O Ga O O O O O Sc Ga O Sc Sc Sc O Ga O O Ga O", "tags": "11101010011010101100010010001110100001111110111101101010100001010011101011112111111121212122222122121222122212212221111121112221112222112212212111111111111111111111", "positions_angstrom": [[10.328, 8.499, 17.498], [7.137, 8.932, 10.669], [2.648, 6.982, 13.818], [6.634, 8.382, 7.673], [7.8, 2.292, 12.371], [3.826, 2.789, 8.988], [9.976, 9.45, 10.23], [9.465, 2.589, 8.44], [0.504, 2.255, 7.977], [8.192, 7.696, 10.58], [1.161, 6.554, 13.346], [0.215, 10.23, 7.934], [0.769, 2.164, 15.988], [9.564, 5.928, 6.253], [7.67, 10.378, 11.172], [0.152, 10.073, 6.299], [9.226, 5.29, 13.042], [7.486, 4.557, 11.539], [8.408, 1.641, 6.004], [4.251, 2.934, 7.448], [5.741, 6.997, 7.675], [6.078, 0.567, 13.087], [5.97, 5.375, 7.596], [7.142, 5.053, 6.532], [5.542, 6.317, 10.925], [5.689, 0.572, 6.266], [8.088, 7.968, 7.129], [10.138, 7.206, 8.564], [3.193, 2.02, 13.15], [3.162, 5.753, 17.851], [6.19, 4.86, 10.635], [8.391, 1.663, 7.639], [4.464, 2.473, 10.485], [6.766, 9.087, 9.115], [2.854, 0.858, 6.312], [1.548, 0.157, 5.639], [4.211, 0.313, 5.596], [1.19, 0.802, 10.145], [9.742, 7.865, 10.047], [5.912, 6.546, 13.54], [4.931, 3.925, 11.031], [7.172, 10.495, 17.659], [3.456, 1.774, 11.539], [4.683, 4.481, 7.149], [10.466, 9.876, 16.561], [5.387, 0.747, 14.513], [5.948, 8.615, 11.754], [9.376, 1.839, 9.933], [3.076, 2.492, 6.386], [8.203, 3.79, 12.93], [0.012, 6.924, 11.128], [6.43, 4.784, 9.031], [9.198, 7.635, 13.478], [9.149, 4.119, 8.044], [5.213, 7.247, 12.187], [2.651, 0.53, 7.922], [2.648, 8.188, 14.87], [9.586, 7.378, 7.03], [9.504, 0.503, 5.605], [8.792, 3.213, 5.605], [6.974, 1.133, 5.415], [5.843, 1.587, 10.571], [6.045, 9.573, 6.76], [6.849, 1.144, 11.78], [5.433, 1.809, 7.302], [8.686, 4.574, 6.55], [4.19, 3.221, 13.523], [10.162, 0.54, 10.711], [10.197, 6.629, 12.685], [1.196, 0.878, 8.556], [10.078, 0.616, 12.281], [10.424, 8.464, 6.133], [8.334, 2.77, 19.902], [1.565, 2.682, 19.861], [10.253, 3.083, 18.081], [7.878, 6.448, 14.359], [10.157, 1.307, 21.77], [3.051, 4.177, 19.466], [4.863, 8.008, 19.964], [1.201, 5.018, 16.146], [8.403, 1.582, 18.269], [6.748, 3.633, 16.14], [10.231, 9.416, 19.465], [6.816, 9.346, 19.495], [6.657, 5.086, 23.158], [1.392, 5.327, 19.687], [4.908, 9.038, 23.523], [1.478, 0.034, 19.389], [4.908, 7.67, 22.052], [5.995, 1.918, 15.404], [3.153, 3.836, 21.572], [6.657, 6.554, 21.764], [10.16, 3.835, 21.575], [10.156, 5.084, 23.161], [3.155, 1.306, 21.767], [10.153, 3.779, 16.002], [4.904, 3.789, 23.523], [1.41, 9.035, 23.524], [6.55, 5.314, 17.742], [10.156, 6.554, 21.768], [8.49, 7.953, 19.644], [1.409, 3.788, 23.535], [1.406, 0.977, 23.585], [8.407, 0.981, 23.584], [2.921, 3.194, 17.646], [8.403, 6.233, 23.582], [6.664, 3.833, 21.575], [4.908, 0.979, 23.577], [4.861, 5.264, 19.749], [4.907, 2.42, 22.051], [6.664, 9.083, 21.569], [1.528, 1.649, 17.882], [1.406, 7.669, 22.05], [1.406, 6.231, 23.582], [8.408, 7.672, 22.05], [10.096, 4.385, 19.557], [6.456, 8.023, 17.925], [9.681, 10.22, 15.246], [4.745, 2.749, 19.93], [1.378, 8.018, 19.808], [10.157, 10.332, 23.155], [3.259, 9.492, 19.425], [8.484, 0.035, 19.808], [9.376, 3.144, 14.077], [3.159, 6.555, 21.768], [6.659, 10.335, 23.154], [10.159, 9.084, 21.568], [3.486, 0.633, 17.804], [6.516, 4.139, 19.519], [8.22, 5.291, 19.592], [1.406, 2.422, 22.059], [8.409, 2.424, 22.057], [3.156, 10.331, 23.154], [8.412, 3.789, 23.534], [7.802, 7.746, 15.891], [10.051, 0.43, 17.83], [3.156, 5.084, 23.159], [6.66, 1.306, 21.764], [5.126, 0.003, 19.602], [4.909, 6.232, 23.585], [8.41, 9.038, 23.525], [8.187, 6.574, 17.876], [3.156, 9.083, 21.567], [3.393, 8.373, 17.754], [4.879, 4.436, 15.914], [1.656, 2.115, 13.444], [4.908, 1.526, 18.542], [3.641, 7.355, 12.544], [10.053, 5.884, 18.062], [8.431, 5.263, 15.98], [3.314, 5.66, 14.497], [3.764, 0.787, 14.221], [3.303, 9.578, 16.026], [3.01, 4.663, 16.276], [8.423, 2.6, 16.525], [1.368, 6.759, 18.15], [10.452, 1.332, 14.028], [4.835, 6.77, 18.381], [6.386, 2.604, 18.045], [6.845, 9.202, 16.409], [1.535, 10.275, 16.511], [6.994, 4.312, 14.077], [4.918, 4.765, 14.044], [5.429, 9.817, 15.411]]}, "structure_after_r2SCAN": {"cell_angstrom": [10.5, 10.5, 29.0], "elements": "O Si Si Si O O O Si O O O O O O O Si O O Si Si O O Si O O Si O O Si O Si O Si O Si O O O Si O O O O O Si Si O O O Si O O O O Si O O Si O O O O O Si O Si O Si Si Si O O O O O Hf O Hf O O Hf Hf Hf Hf Hf O O O Hf O O O O Hf O Hf O O O O O O O O O O O O O Hf O Hf Hf O Hf Hf O O O O Hf Hf O O O Hf O O Hf O Hf Hf Hf O O O Hf O O O O Hf O O O O Ga O O O O O Sc Ga O Sc Sc Sc O Ga O O Ga O", "tags": "11101010011010101100010010001110100001111110111101101010100001010011101011112111111121212122222122121222122212212221111121112221112222112212212111111111111111111111", "positions_angstrom": [[10.197, 8.88, 17.395], [7.154, 9.005, 10.657], [2.576, 7.345, 13.713], [6.634, 8.382, 7.673], [7.717, 2.477, 12.247], [3.826, 2.789, 8.988], [9.925, 9.499, 10.189], [9.465, 2.589, 8.44], [0.504, 2.255, 7.977], [8.186, 7.744, 10.588], [1.069, 6.89, 13.384], [0.215, 10.23, 7.934], [0.664, 2.496, 15.854], [9.564, 5.928, 6.253], [7.668, 10.455, 11.17], [0.152, 10.073, 6.299], [9.198, 5.523, 13.061], [7.515, 4.796, 11.478], [8.408, 1.641, 6.004], [4.251, 2.934, 7.448], [5.741, 6.997, 7.675], [6.012, 0.747, 13.01], [5.97, 5.375, 7.596], [7.142, 5.053, 6.532], [5.423, 6.385, 10.848], [5.689, 0.572, 6.266], [8.088, 7.968, 7.129], [10.138, 7.206, 8.564], [3.067, 2.267, 13.078], [3.043, 6.17, 17.701], [6.172, 4.961, 10.608], [8.391, 1.663, 7.639], [4.486, 2.519, 10.46], [6.766, 9.087, 9.115], [2.854, 0.858, 6.312], [1.548, 0.157, 5.639], [4.211, 0.313, 5.596], [1.179, 0.809, 10.148], [9.729, 7.911, 10.014], [5.769, 6.705, 13.439], [5.016, 3.933, 11.053], [7.146, 10.853, 17.495], [3.466, 1.893, 11.538], [4.683, 4.481, 7.149], [10.323, 10.237, 16.451], [5.328, 1.026, 14.419], [5.923, 8.712, 11.694], [9.366, 1.876, 9.936], [3.076, 2.492, 6.386], [8.13, 3.973, 12.843], [0.027, 7.017, 11.106], [6.43, 4.784, 9.031], [9.086, 7.892, 13.342], [9.149, 4.119, 8.044], [5.103, 7.386, 12.058], [2.651, 0.53, 7.922], [2.622, 8.638, 14.646], [9.586, 7.378, 7.03], [9.504, 0.503, 5.605], [8.792, 3.213, 5.605], [6.974, 1.133, 5.415], [5.827, 1.588, 10.468], [6.045, 9.573, 6.76], [6.836, 1.249, 11.702], [5.433, 1.809, 7.302], [8.686, 4.574, 6.55], [3.854, 3.615, 13.444], [10.139, 0.572, 10.692], [10.137, 6.852, 12.659], [1.196, 0.878, 8.556], [10.012, 0.646, 12.258], [10.424, 8.464, 6.133], [8.226, 3.23, 19.746], [1.408, 3.152, 19.716], [10.119, 3.481, 17.912], [7.774, 6.699, 14.213], [10.03, 1.792, 21.61], [2.928, 4.631, 19.317], [4.739, 8.463, 19.801], [1.078, 5.34, 16.016], [8.304, 1.989, 18.131], [6.643, 3.96, 15.998], [10.105, 9.848, 19.332], [6.714, 9.776, 19.327], [6.53, 5.571, 22.998], [1.272, 5.774, 19.536], [4.781, 9.523, 23.363], [1.366, 0.472, 19.241], [4.781, 8.155, 21.892], [5.921, 2.235, 15.253], [3.025, 4.321, 21.412], [6.53, 7.039, 21.604], [10.033, 4.32, 21.415], [10.029, 5.57, 23.001], [3.028, 1.791, 21.607], [10.048, 4.103, 15.81], [4.777, 4.274, 23.363], [1.282, 9.52, 23.364], [6.415, 5.71, 17.577], [10.029, 7.039, 21.608], [8.378, 8.403, 19.529], [1.282, 4.273, 23.375], [1.279, 1.462, 23.425], [8.28, 1.466, 23.424], [2.801, 3.597, 17.523], [8.276, 6.718, 23.422], [6.537, 4.318, 21.415], [4.781, 1.464, 23.417], [4.743, 5.71, 19.599], [4.78, 2.905, 21.891], [6.537, 9.568, 21.409], [1.4, 2.057, 17.743], [1.279, 8.154, 21.89], [1.278, 6.716, 23.422], [8.28, 8.157, 21.89], [9.978, 4.806, 19.382], [6.381, 8.414, 17.786], [9.433, 10.523, 15.191], [4.607, 3.193, 19.767], [1.257, 8.466, 19.672], [10.03, 10.817, 22.995], [3.151, 9.93, 19.255], [8.359, 0.492, 19.687], [9.304, 3.336, 13.924], [3.031, 7.04, 21.608], [6.532, 10.82, 22.994], [10.032, 9.569, 21.408], [3.347, 1.051, 17.647], [6.394, 4.571, 19.35], [8.088, 5.726, 19.433], [1.279, 2.907, 21.899], [8.282, 2.909, 21.897], [3.029, 10.816, 22.994], [8.285, 4.274, 23.374], [7.672, 8.028, 15.726], [9.945, 0.823, 17.698], [3.029, 5.569, 22.999], [6.533, 1.791, 21.604], [5.024, 0.448, 19.412], [4.781, 6.716, 23.425], [8.283, 9.523, 23.365], [8.065, 6.953, 17.707], [3.029, 9.568, 21.407], [3.264, 8.792, 17.602], [4.757, 4.695, 15.81], [1.518, 2.25, 13.295], [4.756, 1.971, 18.38], [3.531, 7.559, 12.378], [9.94, 6.306, 17.92], [8.332, 5.57, 15.862], [3.254, 6.09, 14.496], [3.698, 1.115, 14.187], [3.193, 10.0, 15.866], [2.89, 5.042, 16.158], [8.316, 2.932, 16.357], [1.24, 7.187, 18.022], [10.325, 1.524, 13.93], [4.719, 7.205, 18.223], [6.283, 2.976, 17.915], [6.841, 9.556, 16.246], [1.383, 10.62, 16.322], [6.928, 4.528, 13.959], [4.756, 5.055, 13.96], [5.353, 10.136, 15.346]]}, "run_times": ["melt and quench of 2 cells with the learned potential PET-MAD, 64 runs (164 atoms): 2,582 to 6,351 s each on 4 vCPUs (AMD EPYC, Intel Xeon).", "r²SCAN relaxation, 127 runs (164 atoms): 113 to 1,102 s each on 16 vCPUs (AMD EPYC, Intel Xeon).", "HSE06 single point, 4 runs (164 atoms): 692 to 893 s each on 16 vCPUs (AMD EPYC, Intel Xeon)."]}